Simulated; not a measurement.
{"formula": "AsTeSe4", "space_group": "C2/m", "property": "surface energy and work function", "of": {"face": "(2 0 1)", "terminations": ["half a plane of Se, with Te at 0.55 Å beneath it as cut", "half a plane of Se, with Se at 0.88 Å and As at 1.50 Å beneath it as cut"]}, "method": {"name": "r²SCAN+rVV10 on a slab", "program": "dft", "known_error": "In our r²SCAN tests, work functions were 0.2 eV too low on average and up to 0.7 (37 faces of 16 crystals), and five elements' mean surface energies within 21% of measurement; compounds' are untested."}, "notes": ["The surface stress is rough: in our test on one face of a metal, it went from 0.8 to 1.9 N/m with the mesh and the thickness.", "Layers, chains or molecules can stay where the learned potential left them, with forces under the limit, so the outer atoms' moves are unsure.", "The cut leaves half of one plane on each side, and a face that ends in a whole plane can have very different values.", "The cut breaks 5.5 Te–Se (2.77 Å) and 4.1 As–Se (2.66 Å) bonds per nm², for the two new faces together.", "The slab's two sides differ, so its energy and stress are their means, and any pair of numbers is in the order of the terminations.", "The slab is bare and stoichiometric. A learned potential (PET-OMat) chose its cut and starting positions, from which r²SCAN+rVV10 relaxed it, with its middle held. A reconstruction may have been missed, and no other thickness was tried.", "The values leave out spin–orbit coupling."], "caution": "Some of these results are doubtful; see the notes after them.", "structure": {"cell": {"a": 12.502, "b": 3.756, "c": 6.497, "beta": 99.77}, "sites": [["As", "2a", 0, 0, 0], ["Te", "2d", 0, 0.5, 0.5], ["Se", "4i", 0.1355, 0, 0.3635], ["Se", "4i", 0.369, 0, 0.1107]], "relaxed_in": "r²SCAN+rVV10", "starting_structure": "a calculated one from the Alexandria database", "slab": {"atoms": 48, "thickness_A": 16.4, "surface_cell": {"a": 7.51, "b": 9.93, "gamma": 79.1}}}, "values": {"mean_surface_energy_J_per_m2": 0.3, "work_function_eV": [4.95, 5.22], "mean_tensile_surface_stress_averaged_over_directions_N_per_m": -1.3, "outer_atoms_move_out_from_slab_middle_A": [{"Se": -0.01}, {"Se": -2.16}]}, "ground_state": {"method": "r²SCAN+rVV10", "program": "dft", "energy_above_hull_meV_per_atom": 70, "magnetic_order": "none"}, "notes_on_the_results": {"notes": ["Relaxing forms new Se–Se bonds of 2.31 Å.", "It moves Se atoms by up to 2.5 Å, so the values are of a face that has rearranged, and may no longer end as it was cut.", "Another cut of this face gives 0.27 J/m², as the mean of its two sides.", "Another cut of this face gives 0.31 J/m²."]}, "run_times": {"this_property": ["The learned potential PET-OMat, first guess at the structure, which DFT may not use (6 atoms): 10 s on 4 vCPUs (AMD EPYC).", "The learned potential PET-OMat, screening and relaxations of candidate slabs, 3 runs (at most 112 atoms): from 20 s (1 face) to 3.2 min (15 faces) on 16 vCPUs (AMD EPYC), summing to 5.5 min.", "r²SCAN+rVV10 relaxation in a fixed cell, 6 runs (cell with vacuum): from 27 s (18 atoms, 60 k-points, 4 steps) to 7.7 min (60 atoms, 15 k-points, 12 steps) on 16 vCPUs (AMD EPYC), summing to 19 min.", "r²SCAN+rVV10 single point, 10 runs: from 16 s (6 atoms, 1,512 k-points) to 4.8 min (60 atoms, 40 k-points, cell with vacuum) on 16 vCPUs (AMD EPYC), summing to 16 min.", "r²SCAN+rVV10 single point with band energies (48 atoms, 48 k-points, bands at 17 k-points, cell with vacuum): 2.5 min on 16 vCPUs (AMD EPYC).", "Together these used 11 vCPU-hours.", "These runs were for 6 cuts of its faces together."]}}